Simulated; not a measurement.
{"formula": "La2Ir4As3P", "space_group": "P-4m2", "property": "optical response and colour of a metal", "method": {"name": "r²SCAN", "program": "dft", "known_error": "In our tests on 21 metals, its reflectance near 633 nm missed the measured one by 4 percentage points in the median, but by 19 to 28 in copper, TiN and AuAl₂, and in an earlier test by 38 in VN."}, "notes": ["The spectrum is that of independent particles, without local fields or spin–orbit coupling. The free electrons' damping isn't calculated, but taken as 0.1 eV. The transitions between bands are smeared by 0.1 eV, and their lifetimes, which would smooth peaks and dips, are left out.", "A reflectance is a flat surface's at normal incidence, and the colour is that of its mirror reflection in daylight. They and ε are means over polarisations. The film is free-standing and has that mean ε, and the sunlight is AM1.5G. The sphere is far smaller than the wavelength, and a value for a range is a mean over photon energy.", "r²SCAN misplaces the f levels of La, so the transitions from or to them are unreliable.", "The lowest plasmon is taken as the first energy at which ε₁ rises through zero with an ε₂ under 2, or under 5 if that zero is sharp. The strongest peak of energy loss can lie far higher. Over 8 eV ε₁ often grazes zero, so the plasmon can be many eV wide, and another zero could have counted. Its energy hasn't been tested against measurement."], "structure": {"cell": {"a": 4.295, "c": 9.916}, "sites": [["La", "2g", 0, 0.5, 0.2586], ["Ir", "1a", 0, 0, 0], ["Ir", "1b", 0.5, 0.5, 0], ["Ir", "2g", 0, 0.5, 0.6085], ["As", "1c", 0.5, 0.5, 0.5], ["As", "2g", 0, 0.5, 0.8596], ["P", "1d", 0, 0, 0.5]], "relaxed_in": "r²SCAN", "starting_structure": "a calculated one from the Alexandria database"}, "values": {"unscreened_plasma_energy_of_free_electrons_eV": 3.38, "least_unscreened_plasma_energy_over_polarisations_eV": 2.69, "polarisation_of_plasmon_and_onset": "across c", "lowest_plasmon_eV": 17.83, "interband_onset_eV": null, "reflectance_percent": {"450 nm": 41, "550 nm": 46, "633 nm": 48, "650 nm": 47}, "permittivity_at_633_nm": {"ε1": 7.3, "ε2": 19}, "interband_ε2": {"0.5 eV": 41, "0.75 eV": 28, "1 eV": 16, "1.25 eV": 17, "1.5 eV": 17, "2 eV": 19, "3 eV": 14, "5 eV": 11}, "colour_CIELAB": {"L*": 73, "a*": 2, "b*": 5, "C*": 6}, "sunlight_absorbed_by_an_opaque_piece_percent": 51, "daylight_through_a_10_nm_film_percent": 29, "width_of_hyperbolic_range_eV": 0.0, "absorption_of_a_small_sphere_in_water_um2_per_um3": {"400 to 700 nm": 13, "700 to 1350 nm": 6.3}, "mean_interband_ε2_from_800_to_2500_nm": 22}, "ground_state": {"method": "r²SCAN", "program": "dft", "energy_above_hull_meV_per_atom": 15, "magnetic_order": "none"}, "notes_on_the_results": {"notes": ["The free electrons' plasma energy is 3.38 eV (3.7 across c and 2.7 along c). The plasmon is given for light polarised across c, where the crystal conducts best. That polarisation's ε₁ first rises through zero at 0.95 eV, but with an ε₂ of 15 that is too damped to count as a plasmon. The lowest zero that is sharp, or has little loss, is the plasmon at 17.83 eV.", "Up to 8 eV, the mean ε₂ of the transitions between bands has a local peak of 11 at 7.4 eV. For light polarised across c, the ε₂ of the transitions between bands is already over 1 at 0.3 eV, the lowest energy that is looked at, so no onset is given. A clear window, in which it stays under 1 just above the plasmon, is looked for only where the plasmon lies under 5 eV.", "At 633 nm, depending on the polarisation, it reflects 47% across c and 50% along c, a contrast of 3 points.", "The absorption of a small sphere of it in water has no strong, clear peak between 0.5 and 5 eV, but rises to 42 μm² per μm³ by 5 eV. The sphere's plasmon needs ε₁ near −3.5 and a small ε₂.", "From 5.55 eV to 5.95 eV, ε₁ is negative for one polarisation and positive for another, and that is the widest of several such stretches. But to count as hyperbolic it has to be larger in size than ε₂ in both, and no such range is 0.05 eV wide. Within that stretch it comes nearest at 5.72 eV, where ε is 1.4 + 8.5i across c and −0.77 + 8.4i along c."]}, "run_times": {"this_property": ["r²SCAN single point with independent-particle optics (10 atoms, 294 k-points, 147-point k-mesh for the optics, 169 bands, k·p interpolation between the k-points): 1.9 min on 4 vCPUs (AMD EPYC)."]}}